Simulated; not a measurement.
{"formula": "MgPd12In3", "space_group": "P4/mmm", "property": "electric field gradients and quadrupole couplings", "method": {"name": "r²SCAN", "program": "dft", "known_error": "In our tests on 74 crystals, 83 quadrupole couplings of various elements lay typically 10% from the measured ones, and within 25% four times in five, though small ones can be far off."}, "notes": ["Spin–orbit coupling is left out, which can move the gradients at and beside In. In our tests it moved some heavy elements' by next to nothing, and Bi's in Bi₂Se₃ by over half."], "caution": "Some of these results are doubtful; see the notes after them.", "structure": {"cell": {"a": 3.989, "c": 15.871}, "sites": [["Mg", "1a", 0, 0, 0], ["Pd", "1c", 0.5, 0.5, 0], ["Pd", "1d", 0.5, 0.5, 0.5], ["Pd", "2h", 0.5, 0.5, 0.2472], ["Pd", "4i", 0, 0.5, 0.1217], ["Pd", "4i", 0, 0.5, 0.3735], ["In", "1b", 0, 0, 0.5], ["In", "2g", 0, 0, 0.2473]], "relaxed_in": "r²SCAN", "starting_structure": "a calculated one from the Alexandria database"}, "values": {"sites": null}, "ground_state": {"method": "r²SCAN", "program": "dft", "energy_above_hull_meV_per_atom": 28, "magnetic_order": "none"}, "notes_on_the_results": {"notes": ["The gradients are for atoms at rest. Vzz is the tensor's principal value of largest size, in 10²¹ V/m², and η its asymmetry. C_Q is the size of eQVzz/h, for ¹¹⁵In, which has spin 9/2 and Q = +772 mb (Stone, IAEA, INDC(NDS)-0833, 2021). A site's number counts its element's sites in the structure's order. None is given as a value, since a gradient at In didn't settle.", "The gradient at In1 didn't settle, since its Vzz of about +0.17 changes by 0.05 on a coarser mesh of k-points.", "At In2, Vzz = −0.39 along c and η = 0, so ¹¹⁵In has C_Q = 7.25 MHz and its highest NQR line at 1.21 MHz.", "By Löwdin's projections, In2's p orbital along the axis of Vzz holds 0.70 electrons, and the two across it 0.67 each on average. These counts move charge from anions to cations, so they compare only between sites with like neighbours, and to about 0.03 electron. In our tests an imbalance of under 0.2 electron followed the gradient poorly.", "Vzz at other sites: Mg +0.05, Pd1 −2.26, Pd2 −4.30, Pd3 −3.88, Pd4 −3.53, Pd5 −3.82.", "At another element's site that isn't called unsure, a coarser mesh of k-points may change the gradient by up to a quarter, or by 0.04 × 10²¹ V/m² where it is small."]}, "run_times": {"this_property": ["r²SCAN single point with electric field gradients (16 atoms, 726 k-points): 25 s on 16 vCPUs (Intel Xeon).", "r²SCAN single point with electric field gradients (16 atoms, 392 k-points): 53 s on 4 vCPUs (Intel Xeon).", "r²SCAN single point (16 atoms, 864 k-points): 42 s on 16 vCPUs (Intel Xeon).", "Together these used 21 vCPU-minutes."]}}